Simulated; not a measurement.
{"material": "amorphous Ge₃₄Sb₃₁Te₃₅", "family": "selector and phase-change alloys", "design": {"base": "Sb", "second": "Te", "second_percent": 35, "third": "Ge", "third_percent": 34, "fourth": null, "fourth_percent": 0}, "nominal_atomic_percent": {"Ge": 34.0, "Sb": 31.0, "Te": 35.0}, "method": "One cell of this glass, which learned potentials quenched from the melt and DFT then relaxed. One cell's values scatter about the glass's. The melts were cooled under a load, which was chosen to bring six trial glasses near their measured densities. So fast a quench leaves more disorder than a real glass has, and the composition may really crystallise or unmix. VASP then calculated the cells in r²SCAN+rVV10 at one k-point, without spin. A cell counts as relaxed if no force is over 0.15 eV/Å. A learned potential proposes how the ions follow a strain or a field, and directions in which it slides are pinned. That can leave one cell's modulus a fifth too high. The moduli are Voigt's averages, an upper bound. Neighbours are counted within 0.4 Å of the sum of their covalent radii but not across four-membered rings, and their means are over the atoms. The mean bond length averages each kind of bond's median. The formation energy is from the elements' crystals and molecules, whose runs had their own cutoff and k-meshes, with no correction. The electrons' responses are plain r²SCAN's. The spectrum is of independent electrons on a finer mesh, with the empty bands raised by HSE06's shift. Tauc's line is fitted where α is 100,000 to 400,000 per cm. The index is at 1550 nm, from that spectrum alone. The index leaves out the defects' absorption, below the Tauc gap or under 0.25 eV in r²SCAN. A nearly gapless cell's index can be a fifth from the others'.", "check_against_measurements": {"summary": "Against measurements on chalcogenide films and glasses, this method's mean error, and its root-mean-square error in a change, were: density 3% low and 4% (32 cases, and 1 with no value); Young's modulus 14% low and 20% (32 cases); index 7% high and 11% (18 cases); dielectric constant κ 4% high and 24% (8 cases, and 2 with no value); Tauc gap 22% low and 29% (27 cases). Over amorphous materials of all sorts, they were 1% high and 2% for 50 bond lengths, and 1% high and 13% for 53 coordination numbers. Between like materials the Tauc gap did no better than predicting no change. There were too few cases to judge dielectric constant κ. No formation energy or thermal conductivity was compared.", "properties": {"density": {"bar": "met", "least_change_taken_as_resolved": "10%"}, "Young's modulus": {"bar": "missed, with an error in a change of 20%, against a bar of 13% and 44% for predicting no change", "least_change_taken_as_resolved": "22%"}, "refractive index": {"bar": "missed, with an error in a change of 11%, against a bar of 3.5% and 22% for predicting no change", "least_change_taken_as_resolved": "13%"}, "mean bond length": {"bar": "missed, with an error in a change of 2.7% among films, against a bar of 2% and 22% for predicting no change", "least_change_taken_as_resolved": "4%"}, "mean coordination number": {"bar": "missed, with an error in a change of 13% (15% among films), against a bar of 10% and 69% for predicting no change", "least_change_taken_as_resolved": "17%"}}, "failed": {"Tauc gap, between like materials": "an error in a change of 29%, against a bar of 9% and 24% for predicting no change"}}, "atoms_in_the_cell": {"Ge": 35, "Sb": 32, "Te": 36}, "density_g_per_cm3": 5.713, "youngs_modulus_gpa": 29.184, "mean_coordination": 3.068, "mean_bond_length_angstrom": 2.722, "formation_energy_ev_per_atom": 0.08, "bulk_modulus_gpa": 23.536, "shear_modulus_gpa": 11.282, "failures": [], "structure_from_the_learned_potential": {"cubic_cell_side_angstrom": 14.7, "positions_angstrom": {"Ge": [[9.719, 3.765, 9.733], [14.106, 9.214, 7.638], [2.932, 6.506, 8.012], [0.336, 7.855, 5.773], [7.845, 0.256, 9.393], [0.75, 8.942, 11.735], [4.297, 4.688, 9.123], [8.791, 13.328, 13.164], [5.816, 1.427, 10.327], [0.349, 10.456, 2.726], [0.575, 6.057, 8.74], [11.726, 9.573, 7.033], [12.103, 0.292, 1.037], [14.633, 0.514, 1.056], [1.242, 4.416, 14.295], [5.597, 12.561, 11.157], [7.315, 14.612, 6.989], [4.589, 14.688, 11.915], [0.042, 8.751, 14.071], [1.968, 8.08, 0.8], [4.946, 0.241, 6.351], [2.164, 0.642, 11.483], [2.517, 7.174, 11.784], [14.091, 7.997, 9.806], [7.957, 5.165, 8.76], [2.733, 10.866, 9.477], [2.126, 11.069, 11.868], [7.692, 11.591, 14.501], [0.452, 2.27, 2.74], [8.726, 7.257, 7.732], [5.188, 0.471, 14.376], [6.783, 3.362, 11.677], [10.261, 11.033, 8.506], [2.21, 14.028, 3.59], [6.034, 14.433, 2.579]], "Sb": [[6.099, 12.048, 4.015], [11.498, 11.135, 1.055], [13.059, 3.922, 2.725], [0.715, 6.213, 2.224], [8.241, 12.61, 10.642], [2.176, 4.163, 5.973], [2.996, 7.947, 5.676], [13.697, 8.242, 3.495], [10.839, 7.16, 6.119], [11.686, 7.241, 10.954], [6.405, 4.25, 1.642], [10.227, 1.388, 8.681], [11.128, 14.166, 3.401], [8.485, 0.709, 3.259], [9.014, 3.161, 1.878], [3.963, 1.859, 8.303], [9.419, 3.43, 12.334], [3.122, 5.687, 3.749], [2.653, 4.439, 11.627], [11.958, 2.876, 0.193], [12.833, 7.142, 0.191], [13.248, 1.623, 6.725], [6.273, 6.136, 4.662], [1.128, 1.476, 5.204], [9.017, 4.911, 4.244], [8.615, 1.976, 5.827], [7.415, 6.806, 0.667], [4.807, 10.486, 12.657], [9.333, 8.869, 4.296], [13.442, 13.461, 9.571], [14.273, 5.363, 6.344], [11.524, 2.116, 4.526]], "Te": [[6.57, 8.185, 6.632], [12.064, 11.178, 10.509], [2.648, 3.123, 1.572], [6.278, 5.825, 10.683], [5.232, 3.441, 13.801], [13.396, 5.572, 12.646], [11.576, 10.623, 4.609], [9.084, 8.896, 9.703], [6.052, 8.217, 2.725], [11.44, 13.267, 13.729], [9.322, 6.124, 12.881], [0.629, 13.24, 12.175], [8.097, 12.35, 6.007], [1.936, 0.03, 8.904], [8.715, 11.54, 2.133], [2.858, 9.885, 2.493], [3.945, 7.251, 14.038], [12.276, 13.684, 6.893], [3.721, 12.708, 5.552], [6.308, 3.942, 7.172], [2.145, 13.831, 0.776], [7.637, 9.525, 13.017], [14.439, 11.164, 0.245], [11.877, 0.819, 10.915], [0.488, 3.796, 10.007], [10.806, 9.012, 13.999], [14.608, 12.607, 4.091], [14.489, 2.125, 13.64], [5.178, 12.221, 0.207], [3.896, 8.402, 9.776], [11.731, 5.188, 9.025], [4.907, 1.625, 4.139], [9.872, 6.822, 2.262], [5.028, 11.858, 8.697], [0.9, 11.355, 7.663], [7.91, 0.849, 14.043]]}}, "structure_relaxed_by_dft": {"cubic_cell_side_angstrom": 14.746, "positions_angstrom": {"Ge": [[9.732, 3.684, 9.754], [14.119, 9.289, 7.654], [2.942, 6.384, 8.047], [0.295, 7.913, 5.772], [7.864, 0.16, 9.436], [0.755, 8.962, 11.75], [4.142, 4.586, 9.438], [8.82, 13.432, 13.245], [5.881, 1.417, 10.31], [0.419, 10.568, 2.663], [0.558, 6.089, 8.758], [11.724, 9.699, 7.091], [12.106, 0.287, 1.084], [14.651, 0.494, 1.094], [1.298, 4.502, 14.481], [5.557, 12.565, 11.164], [7.319, 14.577, 7.01], [4.623, 14.736, 11.893], [0.035, 8.763, 14.097], [2.022, 8.114, 0.758], [4.908, 0.146, 6.345], [2.244, 0.731, 11.475], [2.467, 7.143, 11.779], [14.158, 8.036, 9.806], [7.987, 5.058, 8.696], [2.74, 10.838, 9.483], [2.112, 11.143, 11.876], [7.737, 11.639, 14.534], [0.434, 2.223, 2.813], [8.824, 7.205, 7.775], [5.133, 0.436, 14.372], [6.843, 3.323, 11.674], [10.181, 11.087, 8.63], [2.272, 14.106, 3.576], [6.138, 14.477, 2.559]], "Sb": [[6.19, 12.069, 3.97], [11.625, 11.171, 1.041], [13.117, 3.931, 2.755], [0.741, 6.3, 2.212], [8.242, 12.584, 10.747], [2.03, 4.158, 6.023], [2.976, 7.872, 5.725], [13.761, 8.389, 3.452], [10.893, 7.272, 6.127], [11.804, 7.212, 10.94], [6.354, 4.389, 1.484], [10.281, 1.251, 8.805], [11.112, 14.376, 3.51], [8.467, 0.842, 3.382], [8.943, 3.285, 1.941], [4.127, 2.012, 8.248], [9.464, 3.389, 12.372], [3.085, 5.615, 3.77], [2.52, 4.346, 11.668], [11.929, 2.881, 0.27], [12.857, 7.085, 0.194], [13.36, 1.689, 6.836], [6.262, 6.164, 4.633], [1.115, 1.468, 5.317], [9.047, 5.028, 4.306], [8.695, 2.045, 6.055], [7.43, 7.006, 0.596], [4.75, 10.515, 12.718], [9.322, 9.003, 4.356], [13.582, 13.47, 9.599], [14.218, 5.428, 6.365], [11.653, 2.265, 4.6]], "Te": [[6.662, 8.144, 6.659], [12.091, 11.243, 10.583], [2.645, 3.07, 1.645], [6.317, 5.775, 10.645], [5.267, 3.437, 13.775], [13.537, 5.597, 12.634], [11.684, 10.677, 4.607], [9.117, 8.833, 9.768], [6.082, 8.309, 2.786], [11.472, 13.321, 13.77], [9.264, 6.094, 12.922], [0.646, 13.363, 12.154], [8.11, 12.282, 6.028], [1.954, 0.282, 8.855], [8.854, 11.568, 2.094], [2.912, 9.921, 2.442], [3.916, 7.097, 14.044], [12.358, 13.788, 6.85], [3.784, 12.578, 5.446], [6.452, 3.796, 6.977], [2.138, 13.911, 0.749], [7.646, 9.613, 12.953], [14.559, 11.216, 0.158], [12.061, 0.824, 11.004], [0.307, 3.836, 10.036], [10.887, 9.008, 14.11], [14.684, 12.657, 4.079], [14.477, 2.215, 13.787], [5.201, 12.269, 0.21], [3.889, 8.342, 9.783], [11.751, 5.157, 8.995], [4.901, 1.569, 4.119], [9.828, 6.939, 2.288], [5.02, 11.865, 8.675], [0.89, 11.417, 7.706], [7.905, 0.831, 14.288]]}}, "run_times": ["melt and quench on a learned NEP in LAMMPS, and an anneal on PET-MAD-S 1.6, 6 runs (97 to 103 atoms): 1,307 to 1,435 s each on 4 vCPUs (AMD EPYC).", "r²SCAN+rVV10 relaxation in VASP, 6 runs (97 to 103 atoms): 510 to 1,214 s each on 16 vCPUs (AMD EPYC, Intel Xeon).", "r²SCAN response to a field in VASP, with no result, 3 runs: 50 to 110 s each on 16 vCPUs (AMD EPYC, Intel Xeon).", "r²SCAN+rVV10 elastic constants in VASP, 6 runs (97 to 103 atoms): 642 to 2,006 s each on 16 vCPUs (AMD EPYC, Intel Xeon).", "HSE06 levels in VASP, 4 runs (97 to 103 atoms): 181 to 300 s each on 16 vCPUs (AMD EPYC, Intel Xeon).", "r²SCAN optical spectrum in VASP, 4 runs (97 to 103 atoms): 396 to 591 s each on 16 vCPUs (AMD EPYC, Intel Xeon).", "r²SCAN response to a field in VASP (103 atoms): 4,363 s on 16 vCPUs (AMD EPYC).", "r²SCAN+rVV10 force constants in VASP (103 atoms): 591 s on 16 vCPUs (AMD EPYC)."]}